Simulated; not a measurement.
{"step": "RuF4* → RuF3* + F*", "face": "RuAl(110)", "about": "Part of a network of reactions for the thermal atomic layer deposition of RuAl on itself. The slab was cut from the crystal at rev-vdW-DF2's lattice (a = 2.993 Å), and is 6.3 Å thick, with its lowest 50% of atoms held and Al and Ru outermost. In rev-vdW-DF2 its surface energy is 42% above that of the lowest face that was tried, (100), at chemical potentials midway between those of the film's equilibria with its two neighbouring solids. In rev-vdW-DF2's tests of this slab with Cl, CO and an adatom, a finer k-mesh than the energies' moved an energy of adsorption by up to 0.007 eV (0.4%), a wider cell (where the site was the same) by 0.01 eV (0.6%), and more held layers by 0.05 eV (2.7%), where the percentages are of those energies' mean size. The clean slab has no moment in rev-vdW-DF2, but r²SCAN+rVV10 has a magnetic state that is 1 meV an atom lower, which isn't used.", "method": "Plane-wave PAW DFT in our DFT code. rev-vdW-DF2 made the structures and vibrations, from starts that learned potentials proposed, and r²SCAN+rVV10, optB88-vdW and RPBE are single points on those structures. optB88-vdW is close kin to rev-vdW-DF2, so their agreement shows little, and RPBE has no dispersion, so it binds large fragments too weakly. A star marks what is adsorbed. Each fragment is alone in its cell on a clean face, where a film that grows is crowded and rough. Energies are electronic, with no zero-point energy unless they say so. The slab is Al32Ru32, with its lowest 32 atoms held, in a cell of 1.01 nm² by 22.5 Å, with a dipole correction. Its k-mesh is 2×2 shifted for structures and 3×3 for energies, which are extrapolated from a Gaussian smearing of 0.2 eV. Each energy had a search for lower electronic states. rev-vdW-DF2's also tested for a magnet, and the other methods have spin only where it found one. Wavenumbers are with the slab held still, so by the reduced mass the stretch of a bond to one of its atoms is too low, by up to about half where that atom is much the lighter. Reactants and products are each at their lowest found, and apart, from runs that aren't among those timed here. Atoms count as bonded within 1.22 times the sum of their covalent radii plus 0.1 Å, and hollows of different stacking aren't told apart.", "search": "The learned potential PET-MAD began 18 scans and 40 guesses with the bonds half made, and refined the lowest, which it also tried at 24 other places. Another learned potential climbed from 32 copies of the lowest tops. DFT tried 2 of the lowest paths, and a lower one may exist. Moves between sites and conformers are taken to be faster than the step. One calculator jumped between all these structures, which is the likely cause of any warning on its trajectory's energy.", "known_errors": ["Against 15 barriers of small molecules on Ru, Rh, Ir and NiAl, derived from measurements (three are those of functionals that match molecular beams, one of them RPBE), the mean absolute error was 0.41 eV (46% of the mean size) in rev-vdW-DF2, 0.50 (55%) in r²SCAN+rVV10, 0.35 (39%) in optB88-vdW and 0.16 (18%) in RPBE. On average rev-vdW-DF2 put the 7 from the gas 0.56 eV (77%) too low, the 5 splittings on the surface 0.29 eV (31%) too low and the 3 recombinations 0.28 eV (22%) too high. In rev-vdW-DF2, 29 differences between them of over 0.2 eV (0.87 on average) were 58% off, and 86% had the right sign. So rev-vdW-DF2 missed our pass mark (0.2 eV and 25%, with differences under 50% off and 85% right in sign). RPBE met it. Trends between faces are barely tested. No measured case had a halogen, a precursor or a large ligand, or was on Mo or a silicide.", "In all 26 whole reactions that were checked against tabulated enthalpies (of metal halides, carbonyls and RuO₄), all four methods put the way from the gaseous precursor to the film too far uphill, by a mean 1.6 to 1.9 eV a molecule (47% to 57% of the mean size). Their spread doesn't show this error, and how it's shared among the steps is unknown.", "A random 162 steps were searched again on PET-MAD alone, about three times as hard and from another seed. In rev-vdW-DF2 its top was over 0.1 eV lower (about 14% of a typical barrier) in 24, and that much higher in 11. Only 10 of the lower ones were converged saddles that lead to the products, and those were at most 0.5 eV lower.", "As a test of the program alone, VASP made r²SCAN+rVV10 single points on the same structures for 1099 steps of smaller fragments without spin. Its barriers differed from our DFT code's by a mean 0.004 eV (0.6% of their mean size), and by at most 0.03."], "outcome": "The top is a saddle that was converged on DFT's forces, with a negative curvature along its mode. DFT relaxations from its two sides gave the structures before and after it. Those could stop at 0.05 eV/Å, so either may be a shelf and no true minimum.", "top_above_the_reactants_eV": {"rev-vdW-DF2": 0.47, "r²SCAN+rVV10": 0.41, "optB88-vdW": 0.52, "RPBE": 0.46, "range": "0.11 eV, 24% of their mean size (0.11 eV without RPBE)"}, "reaction_energy_eV": {"rev-vdW-DF2": -0.66, "r²SCAN+rVV10": -0.59, "optB88-vdW": -0.52, "RPBE": -0.73, "range": "0.21 eV, 34% of their mean size (0.14 eV without RPBE)", "signs": "agree"}, "rates": {"about": "By transition-state theory, at kT/h over the highest in free energy of the top and the two sides, with no tunnelling, diffusion or count of equivalent paths. Where two fragments meet, a constant is per site, and is to be multiplied by both coverages. The adsorbate's atoms vibrate harmonically on a rigid slab, with imaginary modes and those under 50 cm⁻¹ raised to that, which understates the entropy of what is loosely bound.", "°C": [200, 300, 400], "forward": {"rev-vdW-DF2_zero_point_change_to_the_top_eV": -0.01, "rev-vdW-DF2_prefactor_over_the_top_at_300_°C_per_s": "4.3e+12", "log10_rate_constant_per_s": {"rev-vdW-DF2": [7.8, 8.7, 9.3], "r²SCAN+rVV10": [8.4, 9.2, 9.7], "optB88-vdW": [7.2, 8.2, 8.9], "RPBE": [7.8, 8.7, 9.3], "range": [1.2, 1.0, 0.8], "range_without_RPBE": [1.2, 1.0, 0.8]}}, "backward": {"rev-vdW-DF2_zero_point_change_to_the_top_eV": -0.01, "rev-vdW-DF2_prefactor_over_the_top_at_300_°C_per_s": "1.1e+12", "log10_rate_constant_per_s": {"rev-vdW-DF2": [0.1, 2.2, 3.7], "r²SCAN+rVV10": [1.4, 3.3, 4.6], "optB88-vdW": [1.0, 2.9, 4.3], "RPBE": [-0.6, 1.6, 3.1], "range": [2.0, 1.7, 1.5], "range_without_RPBE": [1.3, 1.1, 0.9]}}}, "in_rev-vdW-DF2": {"apart": {"RuF4*": "Ru to 4 Al and 1 Ru; F to 1 Al (×4)", "RuF3*": "Ru to 2 Al and 2 Ru; F to 1 Al (×2)", "F*": "F to 2 Al"}, "along_the_path": {"before": {"eV_against_the_top_on_the_structures_mesh": -0.01, "parting_Ru1–F5_Å": 2.24, "bonded": "Ru to 1 Al and 2 Ru; F to 1 Al (×3); F to 1 Ru"}, "top": {"eV_against_the_top_on_the_structures_mesh": 0.0, "parting_Ru1–F5_Å": 2.43, "bonded": "Ru to 2 Al and 2 Ru; F to 1 Al (×3); F to 1 Ru"}, "after": {"eV_against_the_top_on_the_structures_mesh": -0.3, "parting_Ru1–F5_Å": 3.6, "bonded": "Ru to 2 Al and 2 Ru; F to 1 Al (×3); F to 1 Ru"}}, "at_the_top": {"bonds_to_the_slab_Å": {"Ru1–Ru(s)": [2.36, 2.64], "Ru1–Al(s)": [2.72, 3.11], "F2–Al(s)": [1.84], "F3–Al(s)": [1.85], "F4–Ru(s)": [2.2], "F5–Al(s)": [1.79]}, "own_bonds_Å": {"Ru1–F2": 2.04, "Ru1–F3": 2.13, "Ru1–F4": 1.99}, "bader_charge_e": -2.19, "bader_charges_e": {"Ru1": 0.84, "F2": -0.77, "F3": -0.81, "F4": -0.6, "F5": -0.85}, "work_function_eV": {"clean": 4.91, "with_it": 5.31}, "d_band_centre_of_the_bonded_atoms_when_clean_eV": -0.83, "largest_move_of_a_slab_atom_Å": 0.46, "wavenumbers_cm-1": "83i 87 90 115 169 185 197 227 234 319 333 378 414 446 453", "structure_Å": "Ru1 0.00 0.00 1.87; F2 -1.87 0.82 2.00; F3 1.77 -1.18 1.89; F4 -0.80 -1.78 2.30; F5 0.24 2.41 2.09; Al(s) -2.00 0.69 0.17; Al(s) 1.81 -1.88 0.18; Ru(s) 0.76 0.66 -0.27; Ru(s) -0.86 -1.76 0.10; Al(s) 0.00 3.09 0.46"}}, "notes_on_the_results": {"doubts": ["RuF4* has a moment, but r²SCAN+rVV10 would make the whole slab a magnet. So that method ran without spin, and its energy includes rev-vdW-DF2's change with spin, of -0.00 eV."]}, "run_times": ["a search for a fragment's poses with the learned potential PET-MAD (69 atoms): 454 s on 16 vCPUs (Intel Xeon).", "a search for a step's saddles with the learned potential PET-MAD (69 atoms): 543 s on 16 vCPUs (AMD EPYC).", "rev-vdW-DF2 search for a saddle and its ends in our DFT code, with the learned potential PET-MAD choosing the steps, 2 runs (69 atoms): 400 to 2,423 s each on 16 vCPUs (AMD EPYC, Intel Xeon).", "rev-vdW-DF2 relaxation of a slab in our DFT code (64 atoms): 22 s on 16 vCPUs (AMD EPYC).", "rev-vdW-DF2 single point on a slab in our DFT code, with a search for lower electronic states, 3 runs (64 to 69 atoms): 40 to 566 s each on 16 vCPUs (AMD EPYC, Intel Xeon).", "r²SCAN+rVV10 single point on a slab in our DFT code, with a search for lower electronic states, 2 runs (64 to 69 atoms): 60 to 252 s each on 16 vCPUs (AMD EPYC, Intel Xeon).", "optB88-vdW single point on a slab in our DFT code, with a search for lower electronic states, 2 runs (64 to 69 atoms): 35 to 61 s each on 16 vCPUs (AMD EPYC, Intel Xeon).", "RPBE single point on a slab in our DFT code, with a search for lower electronic states, 2 runs (64 to 69 atoms): 22 to 33 s each on 16 vCPUs (Intel Xeon).", "searches for saddles and their ends with a learned potential, and not DFT (69 atoms): 25 s on one shared H100.", "rev-vdW-DF2 force constants of an adsorbate by finite differences in our DFT code (69 atoms): 244 s on 16 vCPUs (Intel Xeon)."]}